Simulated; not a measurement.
{"formula": "ZnAl2GeN4", "space_group": "I-42m", "property": "point defect", "of": {"defect": "N vacancy"}, "method": {"name": "r²SCAN supercell at one k-point, searched from several starting structures in PBEsol, corrected for its size, and set against HSE06's band edges", "program": "VASP 6.6.1, with our DFT code for the band edges and the permittivity, and pydefect 0.10.1 for the correction", "known_error": "Seven anion vacancies' levels were 0.6 eV from measured ones on average; formation energies were 0.5 eV off for Schottky and Frenkel pairs, nearly all in halides, and a like calculation of neutral oxygen vacancies was 0.8 eV off."}, "notes": ["Charges from +3 to −3 were calculated, in a supercell of 80 atoms whose images lie 9.8 Å apart. There, at one mean-value k-point, away from Γ, VASP relaxed 18 defect structures with PBEsol, and then, with r²SCAN, the best at each charge that the defect held. A relaxation stops, often at its first step in the second functional, once it is predicted to gain under 4 meV more in the first or 8 meV in the second, and that gain is counted. One that runs out of steps may have up to 50 meV left. The size correction (after Kumagai and Oba) uses a static permittivity of 8.8 to 9.0 by axis.", "The remaining notes are on the crystal's structure and ground state.", "The gap in r²SCAN is typically 20 to 30% too narrow, by our tests."], "caution": "Some of these results are doubtful; see the notes after them.", "structure": {"cell": {"a": 4.462, "c": 8.725}, "sites": [["Zn", "2a", 0, 0, 0], ["Al", "4d", 0, 0.5, 0.25], ["Ge", "2b", 0, 0, 0.5], ["N", "8i", 0.2334, 0.2334, 0.3693]], "relaxed_in": "r²SCAN", "starting_structure": "a calculated one from the Alexandria database"}, "values": {"host_band_gap_eV": 4.23, "stable_charges": [3, 2, 1, 0, -1], "transition_levels": [{"charges": "+3/+2", "above_valence_band_eV": 0.37, "below_conduction_band_eV": 3.86}, {"charges": "+2/+1", "above_valence_band_eV": 0.55, "below_conduction_band_eV": 3.68}, {"charges": "+1/0", "above_valence_band_eV": 3.42, "below_conduction_band_eV": 0.81}, {"charges": "0/-1", "above_valence_band_eV": 3.95, "below_conduction_band_eV": 0.28}], "formation_energy_with_fermi_level_at_valence_band_top_eV": {"+3": -0.29, "+2": 0.08, "+1": 0.63, "0": 4.05, "-1": 8.0, "-2": 12.81}, "formation_energy_with_fermi_level_in_mid_gap_eV": 2.74, "growth_for_these_energies": {"chemical_potentials_from_elements_at_0_K_eV": {"N": -0.67}, "in_equilibrium_with": ["the phases into which the crystal would decompose, in its place", "elemental Ge", "elemental Zn", "solid ZnGeN₂ from the Materials Project"]}, "unpaired_electrons": {"+3": 0, "+2": 1, "+1": 0, "0": 1, "-1": 0}, "capture_of_a_carrier": {"charge_before": 0, "captures": "hole", "zero_phonon_line_eV": 3.42, "relaxation_energy_eV": 0.73, "mean_phonon_energy_meV": 59, "huang_rhys_factor": 12.4, "classical_barrier_to_nonradiative_capture_eV": 2.46, "emission_peak_if_radiative_eV": 2.68, "emission_width_at_300_K_eV": 0.54}}, "ground_state": {"method": "r²SCAN", "program": "our DFT code", "energy_above_hull_meV_per_atom": 9, "magnetic_order": "none"}, "notes_on_the_results": {"notes": ["Aligned by the mean electrostatic potential, HSE06's valence-band top lies 0.66 eV below r²SCAN's, and its conduction-band bottom 0.15 eV above r²SCAN's, whose gap is 3.41 eV with the supercell's settings. Unless it is said below, a deep level stays put while those edges move, so its depth changes by that edge's shift.", "At a charge of +3, its nearest Ge (at first 1.86 Å away) moves about 0.35 Å outwards, its 2 nearest Al (at first 1.89 Å away) move about 0.4 Å outwards, and its nearest Zn (at first 2.03 Å away) moves about 0.3 Å outwards. At a charge of +2, with one unpaired electron and 56% of the atoms' spin on one Ge and three N, its nearest Ge (at first 1.86 Å away) moves about 0.1 Å outwards, its 2 nearest Al (at first 1.89 Å away) move about 0.3 Å outwards, and its nearest Zn (at first 2.03 Å away) moves about 0.2 Å outwards. At a charge of +1, its nearest Ge (at first 1.86 Å away) moves about 0.1 Å inwards, its 2 nearest Al (at first 1.89 Å away) move about 0.15 Å outwards, and its nearest Zn (at first 2.03 Å away) moves about 0.05 Å outwards. At a charge of 0, with one unpaired electron and 30% of the atoms' spin on one Ge, its nearest Ge (at first 1.86 Å away) moves about 0.1 Å inwards, its 2 nearest Al (at first 1.89 Å away) move by under 0.05 Å on average, and its nearest Zn (at first 2.03 Å away) moves about 0.1 Å inwards. At a charge of −1, its nearest Ge (at first 1.86 Å away) moves about 0.05 Å inwards, its 2 nearest Al (at first 1.89 Å away) move about 0.1 Å inwards, and its nearest Zn (at first 2.03 Å away) moves about 0.25 Å inwards.", "By these energies the crystal can't form from N₂ at 1000 K and 1 bar (−1.03 eV for N), so, of the growths that its competing phases allow, the one that needs the least of that gas is taken, whether or not it is the best. These energies put the crystal 9 meV per atom above its competing phases of other formulas, which is within the functional's error, so it is taken as level with them, which narrows the chemical potentials' range or fixes them.", "At a charge of 0 the defect can capture a hole from the valence-band top, which frees 3.42 eV. The atoms then move, by 2.4 amu^½ Å in mass-weighted distance, and give 0.73 eV to phonons, so the emission peaks at 2.68 eV. Of that relaxation, 0.19 eV is the correction for the cell's size, mostly for the ions' polarisation beyond it. The motion and its forces are only those within the cell. By the forces that set off that motion, the phonons' mean energy is 59 meV, and so the Huang–Rhys factor is 12. That makes the band 0.49 eV wide at half its height in the cold, and 0.54 eV at 300 K. The two states' parabolas cross 2.5 eV up, which is the classical barrier to capture without light. Any error in HSE06's gap passes into these energies. Stiff modes rule the phonons' mean energy, so the Huang–Rhys factor is a lower bound. In our tests in GaN, this method's emission peaks were 0.15 to 0.9 eV too low.", "With the Fermi level at the valence-band top, the formation energy is 18.19 eV at a charge of −3. By these runs that charge is never stable, and in a larger cell the defect may not keep it.", "With the Fermi level less than 0.10 eV above the valence-band top its energy is below zero, so it would form until it had pushed the Fermi level back.", "The size correction reaches 1.7 eV, so the energy at a charge of +3 is less sure. The level (+3/+2) lies inside r²SCAN's own valence band, and would leave the gap if it moved with that edge to HSE06's. The level (+2/+1) lies inside r²SCAN's own valence band, and would leave the gap if it moved with that edge to HSE06's. The charge +2 is stable by only 0.09 eV, which is within this method's error, so it may not be stable at all. HSE06 often makes so wide a gap too narrow, by a few tenths of an eV or, in the widest, by over 2 eV, so levels may lie further from one edge or both than is given, and one just inside the true gap may be missed. The edges' error also passes into the formation energies of charged states, and of those with a shallow or localised carrier."]}, "run_times": {"this_property": ["Our DFT code, r²SCAN single point (8 atoms, 5×5×5 k-mesh): 6 s on 4 vCPUs (Intel Xeon Platinum 8259CL).", "Our DFT code, HSE06 single point (8 atoms, 75 k-points): 10 s on 16 vCPUs (AMD EPYC).", "Our DFT code, r²SCAN single point with band energies (8 atoms, 245 k-points, bands at 4 k-points): 5 s on 4 vCPUs (Intel Xeon 6975P-C).", "Our DFT code, r²SCAN DFPT Γ-point phonons, permittivity and Born charges with their ground state (8 atoms, 5×5×5 k-mesh, further k-points of its own for the field's response): 36 s on 4 vCPUs (Intel Xeon Platinum 8375C).", "pydefect, finite-size charge corrections, 23 runs: 2 to 3 s each on 4 vCPUs, summing to 50 s.", "Its runs, timed or not, include those on the perfect crystal, and any on an element, but not those behind its hull of competing phases."]}}